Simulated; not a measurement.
{"series": "Loss of NMe2 from MO(NMe2)3 as a radical, in the gas", "what_changes": "the central atom, M", "about": "These values are gathered from the members' own records, and the series may have further members that aren't given here. A pair of members is compared in the methods that have both. The methods disagree on it if two put it in opposite orders, each by more than any stated margin, and it's otherwise too close to tell if one is within that margin. Signs are counted likewise. A percentage is null where the mean size is within the margin. Agreement between methods doesn't show that they're right.", "quantities": [{"quantity": "the reaction's enthalpy at 298 K, in kJ/mol", "methods_and_checks": ["Single points, in Gaussian bases, on PBE0-D3(BJ) structures, with shared vibrational and spin–orbit terms. CCSD(T) is in a triple-zeta basis, with MP2's correction to quadruple zeta. A member may never have been made. The check that follows covers only the members that are marked as within it. On 30 measured transition metals' bond enthalpies (nearly all to F, Cl or methyl, and none of them to Zr or Hf), ωB97M-V is off by a mean of 18 kJ/mol (4.8%), and passes the marks that were set beforehand."], "members": [{"member": "VO(NMe2)3", "note": "ωB97M-V's reaction energy is 39 kJ/mol below CCSD(T)'s 310 (both electronic), so the main value is unsure.", "ωB97M-V": 259.4, "PBE0-D3(BJ)": 263.8, "r²SCAN-D4": 283.5, "ωB97M(2)": 308.1, "CCSD(T)": 298.5}, {"member": "NbO(NMe2)3", "ωB97M-V": 344.6, "PBE0-D3(BJ)": 336.8, "r²SCAN-D4": 327.9, "ωB97M(2)": 353.2, "CCSD(T)": 350.8}, {"member": "TaO(NMe2)3", "ωB97M-V": 379.1, "PBE0-D3(BJ)": 367.5, "r²SCAN-D4": 356.2, "ωB97M(2)": 387.3, "CCSD(T)": 383.3}], "agreement": {"margin": 4.0, "all methods": {"on_each_member's_sign": {"agree": 3, "disagree": 0}, "on_each_pair's_order": {"agree": 3, "disagree": 0}}, "PBE0-D3(BJ) against ωB97M-V": {"on_each_member's_sign": {"agree": 3, "disagree": 0}, "on_each_pair's_order": {"agree": 3, "disagree": 0}, "mean_difference": -5.0, "mean_absolute_difference_as_percent_of_the_mean_size": 2.4, "mean_absolute_difference_in_changes_between_members_as_percent_of_their_mean_size": 13.4}, "r²SCAN-D4 against ωB97M-V": {"on_each_member's_sign": {"agree": 3, "disagree": 0}, "on_each_pair's_order": {"agree": 3, "disagree": 0}, "mean_difference": -5.17, "mean_absolute_difference_as_percent_of_the_mean_size": 6.5, "mean_absolute_difference_in_changes_between_members_as_percent_of_their_mean_size": 39.3}, "ωB97M(2) against ωB97M-V": {"on_each_member's_sign": {"agree": 3, "disagree": 0}, "on_each_pair's_order": {"agree": 3, "disagree": 0}, "mean_difference": 21.8, "mean_absolute_difference_as_percent_of_the_mean_size": 6.7, "mean_absolute_difference_in_changes_between_members_as_percent_of_their_mean_size": 33.8}, "CCSD(T) against ωB97M-V": {"on_each_member's_sign": {"agree": 3, "disagree": 0}, "on_each_pair's_order": {"agree": 3, "disagree": 0}, "mean_difference": 16.5, "mean_absolute_difference_as_percent_of_the_mean_size": 5.0, "mean_absolute_difference_in_changes_between_members_as_percent_of_their_mean_size": 29.2}}}, {"quantity": "the length of the bond that breaks, in Å", "methods_and_checks": ["Relaxed in PBE0-D3(BJ), in the DFT code. On 33 measured gas-phase bond lengths, PBE0-D3(BJ) is off by a mean of 0.009 Å (0.5%), and passes the marks that were set beforehand."], "members": [{"member": "VO(NMe2)3", "PBE0-D3(BJ)": 1.847}, {"member": "NbO(NMe2)3", "PBE0-D3(BJ)": 1.991}, {"member": "TaO(NMe2)3", "PBE0-D3(BJ)": 1.986}]}]}